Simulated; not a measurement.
{"formula": "Y3RuZn8", "space_group": "R3m", "property": "optical response and colour of a metal", "method": {"name": "r²SCAN", "program": "dft", "known_error": "In our tests on 21 metals, its reflectance near 633 nm missed the measured one by 4 percentage points in the median, but by 19 to 28 in copper, TiN and AuAl₂, and in an earlier test by 38 in VN."}, "notes": ["The spectrum is that of independent particles, without local fields or spin–orbit coupling. The free electrons' damping isn't calculated, but taken as 0.1 eV. The transitions between bands are smeared by 0.1 eV, and their lifetimes, which would smooth peaks and dips, are left out.", "A reflectance is a flat surface's at normal incidence, and the colour is that of its mirror reflection in daylight. They and ε are means over polarisations. The film is free-standing and has that mean ε, and the sunlight is AM1.5G. The sphere is far smaller than the wavelength, and a value for a range is a mean over photon energy.", "The lowest plasmon is taken as the first energy at which ε₁ rises through zero with an ε₂ under 2, or under 5 if that zero is sharp. The strongest peak of energy loss can lie far higher. Over 8 eV ε₁ often grazes zero, so the plasmon can be many eV wide, and another zero could have counted. Its energy hasn't been tested against measurement."], "values": {"unscreened_plasma_energy_of_free_electrons_eV": 2.77, "least_unscreened_plasma_energy_over_polarisations_eV": 2.26, "polarisation_of_plasmon_and_onset": "across c", "lowest_plasmon_eV": 13.86, "interband_onset_eV": null, "reflectance_percent": {"450 nm": 50, "550 nm": 53, "633 nm": 56, "650 nm": 58}, "permittivity_at_633_nm": {"ε1": -2.5, "ε2": 20}, "interband_ε2": {"0.5 eV": 61, "0.75 eV": 52, "1 eV": 40, "1.25 eV": 39, "1.5 eV": 26, "2 eV": 19, "3 eV": 14, "5 eV": 7.9}, "plasmonic_quality_−ε1/ε2_at_633_nm": 0.12, "colour_CIELAB": {"L*": 78, "a*": -1, "b*": 3, "C*": 3}, "sunlight_absorbed_by_an_opaque_piece_percent": 42, "daylight_through_a_10_nm_film_percent": 23, "width_of_hyperbolic_range_eV": 0.0, "absorption_of_a_small_sphere_in_water_um2_per_um3": {"400 to 700 nm": 15, "700 to 1350 nm": 4.6}, "mean_interband_ε2_from_800_to_2500_nm": 43}, "structure": {"cell": {"a": 5.22, "c": 26.328}, "sites": [["Y", "3a", 0, 0, 0], ["Y", "3a", 0, 0, 0.1258], ["Y", "3a", 0, 0, 0.5169], ["Ru", "3a", 0, 0, 0.6245], ["Zn", "3a", 0, 0, 0.3165], ["Zn", "3a", 0, 0, 0.8184], ["Zn", "9b", 0.1676, 0.8324, 0.9044], ["Zn", "9b", 0.17, 0.83, 0.3965]], "relaxed_in": "r²SCAN", "starting_structure": "a calculated one from the Alexandria database"}, "ground_state": {"method": "r²SCAN", "program": "dft", "energy_above_hull_meV_per_atom": 82, "magnetic_order": "none"}, "notes_on_the_results": {"notes": ["The free electrons' plasma energy is 2.77 eV (3.0 across c and 2.3 along c). The plasmon is given for light polarised across c, where the crystal conducts best. That polarisation's ε₁ first rises through zero at 0.42 eV, but with an ε₂ of 72 that is too damped to count as a plasmon. The lowest zero that is sharp, or has little loss, is the plasmon at 13.86 eV.", "For light polarised across c, the ε₂ of the transitions between bands is already over 1 at 0.3 eV, the lowest energy that is looked at, so no onset is given. A clear window, in which it stays under 1 just above the plasmon, is looked for only where the plasmon lies under 5 eV.", "The absorption of a small sphere of it in water has no strong, clear peak between 0.5 and 5 eV, but rises to 68 μm² per μm³ by 5 eV. The sphere's plasmon needs ε₁ near −3.5 and a small ε₂.", "From 1.42 eV to 1.81 eV, ε₁ is negative for one polarisation and positive for another, and that is the widest of several such stretches. But to count as hyperbolic it has to be larger in size than ε₂ in both, and no such range is 0.05 eV wide. Within that stretch it comes nearest at 1.61 eV, where ε is 2.4 + 25i across c and −2.4 + 24i along c."]}, "run_times": {"this_property": ["r²SCAN single point with independent-particle optics (12 atoms, 338 k-points, 169-point k-mesh for the optics, 157 bands, k·p interpolation between the k-points): 2.4 min on 4 vCPUs (Intel Xeon)."]}}